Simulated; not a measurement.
{"formula": "Na8Ga2O7", "space_group": "P2_1/c", "property": "point defect", "of": {"defect": "interstitial H"}, "method": {"name": "r²SCAN supercell at one k-point, searched from several starting structures in PBEsol, corrected for its size, and set against HSE06's band edges", "program": "VASP 6.6.1, with our DFT code for the band edges and the permittivity, and pydefect 0.10.1 for the correction"}, "notes": ["Charges from +1 to −1 were calculated, in a supercell of 68 atoms whose images lie 8.6 Å apart. There, at one mean-value k-point, away from Γ, VASP relaxed eleven defect structures with PBEsol, and then, with r²SCAN, the best at each charge that the defect held. A relaxation stops, often at its first step in the second functional, once it is predicted to gain under 4 meV more in the first or 8 meV in the second, and that gain is counted. One that runs out of steps may have up to 50 meV left. The size correction (after Kumagai and Oba) uses a static permittivity of 7.4 to 9.9 by axis.", "Only its likeliest places were calculated, so a lower one may have been missed. Only the nearest neighbours are listed, so longer bonds may be left out. HSE06 often makes so wide a gap too narrow, by a few tenths of an eV or, in the widest, by over 2 eV, so levels may lie further from one edge or both than is given, and one just inside the true gap may be missed. The edges' error also passes into the formation energies of charged states, and of those with a shallow or localised carrier.", "The remaining notes are on the crystal's structure and ground state.", "The gap in r²SCAN is typically 20 to 30% too narrow, by our tests."], "caution": "Some of these results are doubtful; see the notes after them.", "values": {"host_band_gap_eV": 3.98, "stable_charges": null, "transition_levels": [{"charges": "+1/0", "above_valence_band_eV": null, "below_conduction_band_eV": null}, {"charges": "0/-1", "above_valence_band_eV": null, "below_conduction_band_eV": null}], "formation_energy_with_fermi_level_at_valence_band_top_eV": {"+1": -1.73, "0": null, "-1": 4.78}, "formation_energy_with_fermi_level_in_mid_gap_eV": null, "growth_for_these_energies": {"favours_the_defect": "most", "chemical_potentials_from_elements_at_0_K_eV": {"H": -0.71}, "in_equilibrium_with": ["H₂ gas at 1000 K and 1 bar"]}, "unpaired_electrons": {"+1": 0, "0": 1, "-1": 0}}, "structure": {"cell": {"a": 8.611, "b": 10.914, "c": 9.969, "beta": 107.69}, "sites": [["Na", "4e", -0.0002, 0.2321, 0.1277], ["Na", "4e", 0.0687, 0.0281, 0.6434], ["Na", "4e", 0.1596, 0.5039, 0.4828], ["Na", "4e", 0.2132, 0.2502, 0.9294], ["Na", "4e", 0.2435, 0.5539, 0.7904], ["Na", "4e", 0.3824, 0.026, 0.5781], ["Na", "4e", 0.3946, 0.7402, 0.4679], ["Na", "4e", 0.4139, 0.0381, 0.8566], ["Ga", "4e", 0.1927, 0.7158, 0.154], ["Ga", "4e", 0.4068, 0.2026, 0.226], ["O", "4e", 0.0446, 0.6526, 0.6073], ["O", "4e", 0.1729, 0.616, 0.9976], ["O", "4e", 0.1784, 0.6184, 0.3013], ["O", "4e", 0.2503, 0.1757, 0.6834], ["O", "4e", 0.3979, 0.1115, 0.379], ["O", "4e", 0.394, 0.1106, 0.0675], ["O", "4e", 0.3971, 0.7021, 0.7175]], "relaxed_in": "r²SCAN", "starting_structure": "a measured one from the Crystallography Open Database"}, "ground_state": {"method": "r²SCAN", "program": "our DFT code", "energy_above_hull_meV_per_atom": 0, "magnetic_order": "none"}, "notes_on_the_results": {"notes": ["Aligned by the mean electrostatic potential, HSE06's valence-band top lies 0.76 eV below r²SCAN's, and its conduction-band bottom 0.22 eV above r²SCAN's, whose gap is 3.00 eV with the supercell's settings. Unless it is said below, a deep level stays put while those edges move, so its depth changes by that edge's shift.", "The charges' crossing (+1/−1) lies 3.26 eV above the valence-band top.", "At a charge of +1, it has 1 O at 0.97 Å. At a charge of −1, it has 4 Na at 2.03 to 2.13 Å. At a charge of 0 the defect has the localised electron. 30% of its orbital is on one Ga, with 51% in all on four O nearby. The Ga's 4 bonds to O, of 1.81 to 2.04 Å, lengthen by between 0.01 and 0.99 Å. The Ga moves 0.31 Å relative to those neighbours.", "The following capture's numbers are only for information, and aren't settled, since the energy of one of its two charges isn't. At a charge of 0 the defect can capture a hole from the valence-band top, which frees 2.96 eV. The atoms then move, by 7.0 amu^½ Å in mass-weighted distance, and give 2.14 eV to phonons, so the emission peaks at 0.83 eV. Of that relaxation, 0.43 eV is the correction for the cell's size, mostly for the ions' polarisation beyond it. The motion and its forces are only those within the cell. By the forces that set off that motion, the phonons' mean energy is 51 meV, and so the Huang–Rhys factor is 42. That makes the band 0.77 eV wide at half its height in the cold, and 0.89 eV at 300 K. The two states' parabolas cross 0.08 eV up, which is the classical barrier to capture without light. Any error in HSE06's gap passes into these energies.", "At a charge of 0 the electron is loosely trapped. In our tests such ones came out up to 1.1 eV deeper than in HSE06, so that charge's energy and levels aren't settled. That charge may be the lowest in mid-gap, so the energy there isn't settled.", "These numbers aren't settled, and are only for information. The charges that came out stable are +1, 0 and −1. With the Fermi level at the valence-band top, the formation energy came out at 1.23 eV at a charge of 0. A localised carrier's energy is from an orbital of the distorted cell without it, and moves with its band edge from r²SCAN to HSE06. Counted from the valence-band top, the runs put the level (+1/0) at 2.96 eV and the level (0/−1) at 3.55 eV. In mid-gap the formation energy came out at 0.26 eV.", "H₂ is taken as no richer than at 1000 K and 1 bar, and all else is at 0 K. Steam and hydrogen's other gaseous compounds are counted only as solids at 0 K, so in a crystal that hydrogen reduces easily the true formation energy is higher. With the Fermi level less than 1.73 eV above the valence-band top its energy is below zero, so it would form until it had pushed the Fermi level back."], "on_the_method": {"known_error": "This sort of defect wasn't checked systematically, but donors' levels deeper than 0.1 eV were 0.4 eV from measured ones on average, and anion vacancies' 0.6 eV; formation energies were 0.5 eV off for Schottky and Frenkel pairs, nearly all in halides, and a like calculation of neutral oxygen vacancies was 0.8 eV off."}}, "run_times": {"this_property": ["Our DFT code, r²SCAN single point (68 atoms, 12 k-points): 8 s on 16 vCPUs (AMD EPYC).", "Our DFT code, HSE06 single point with band energies (68 atoms, 12 k-points, bands at 1 k-point): 4.1 min on 32 vCPUs (AMD EPYC).", "Our DFT code, r²SCAN single point with band energies (68 atoms, 24 k-points, bands at 4 k-points): 17 s on 16 vCPUs (AMD EPYC).", "Our DFT code, r²SCAN DFPT Γ-point phonons, permittivity and Born charges with their ground state (68 atoms, 12 k-points, further k-points of its own for the field's response): 6.3 min on 16 vCPUs (AMD EPYC).", "pydefect, finite-size charge corrections, 15 runs: 1 to 3 s each on 4 vCPUs (AMD EPYC), summing to 28 s.", "Its runs, timed or not, include those on the perfect crystal, and any on an element, but not those behind its hull of competing phases."]}}